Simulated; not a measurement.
{"reaction": "HfCl3(OEt) → HfCl2(OEt) + Cl", "what": "Loss of Cl from trichloro(ethoxo)hafnium as a radical, in the gas", "ligands": {"OEt": "ethoxo"}, "about": "Each species is calculated as one uncharged molecule in vacuum, in its lowest form found, whatever its form in a real solid, liquid or vapour. Molecules are chosen to fill series, and some have never been made.", "series": ["Loss of Cl from MCl3(OEt) as a radical, in the gas", "Loss of X from Hf(OEt)X3 as a radical, in the gas", "Loss of Cl from HfCl3Z as a radical, in the gas"], "method": {"program": "The DFT code, in Gaussian basis sets, with all electrons and scalar relativity (X2C).", "structures": "Shapes, conformers and spins were searched with the learned potential OrbMol-v2. The lowest few of each spin were then relaxed in PBE0-D3(BJ), which also gave the harmonic vibrations. That used x2c-TZVPPall on C and H, and the energies' basis on other atoms.", "energies": "Single points on those structures, each with a search for lower electronic states, in x2c-TZVPPall (quadruple zeta from K on) with added diffuse functions, and with no counterpoise correction. Open shells are unrestricted, and so is a singlet where that lowers it. Each species has the spin that is lowest in ωB97M-V, which is the main method. ωB97M(2) is a double hybrid. Its second-order term can fail badly for a partly filled d shell, above all in the first row.", "CCSD(T)": "On restricted Hartree–Fock orbitals, in x2c-TZVPPall, plus MP2's change on going to x2c-QZVPPall with added diffuse functions. Hf to Hg instead have cc-pwCVTZ-PP and cc-pwCVQZ-PP, with core potentials. The valence is correlated, with any shells just under it, and the rest is frozen. It isn't extrapolated to a complete basis.", "thermal_terms": "An ideal gas at 1 bar, of rigid rotors with PBE0-D3(BJ)'s unscaled harmonic vibrations. The entropy of modes under about 100 cm⁻¹ is damped by Grimme's formula. Only one conformer counts, so entropies and free energies of floppy molecules are rough. All the methods share these terms, and the spin–orbit shift.", "charges_and_bond_orders": "Intrinsic charges and spin populations come from the DFT code's own form of intrinsic atomic orbitals, and bond orders are Wiberg–Mayer indices in similar orbitals.", "spin_orbit_coupling": "Its shift is that of self-consistent two-component PBE0, in a triple-zeta basis with spin–orbit core potentials on heavy atoms. A light degenerate radical has its first-order lowering instead, and a free F, Cl or Br atom has its hydride's shift plus that lowering (an atom's from the DFT code's built-in PBE atom)."}, "check_against_measurements": "This reaction counts as unchecked, as the check had too few cases like it. On 30 measured transition metals' bond enthalpies (nearly all to F, Cl or methyl, and none of them to Zr or Hf), ωB97M-V is off by a mean of 18 kJ/mol (4.8%), and passes the marks that were set beforehand.", "check_of_the_search": "Of 139 random reactions that were searched again, with 2.5 times the effort and other random starts, 0 of 263 species and 2 of 32 saddles came out over 4 kJ/mol lower. The largest fall in a barrier was 41 kJ/mol (13%). The reaction enthalpies moved by a mean of 0.1 kJ/mol (0.04%). That leaves out 1 whose repeat hadn't ended.", "products_less_reactants": {"enthalpy_at_298_K_kJ_per_mol": {"ωB97M-V": 512.0, "PBE0-D3(BJ)": 505.8, "r²SCAN-D4": 510.5, "ωB97M(2)": 509.4, "CCSD(T)": 508.7}, "agreement": "The 5 values agree on its sign. They span 6 kJ/mol, or 1% of ωB97M-V's.", "its_parts_kJ_per_mol": {"ωB97M-V electronic energy": 518.1, "spin–orbit shift": -3.9, "PBE0-D3(BJ) zero-point energy": -4.3, "heating to 298 K": 2.1}, "PBE0-D3(BJ)_entropy_at_298_K_J_per_mol_K": 148, "ωB97M-V_Gibbs_energy_at_1_bar_kJ_per_mol": {"298 K": 468, "500 K": 438, "700 K": 407}, "D3(BJ)_dispersion's_part_of_PBE0's_value_kJ_per_mol": 7.8}, "the_broken_bond_in_PBE0-D3(BJ)": {"ligand": "Cl", "distances_Å": {"Hf–Cl": 2.327}, "bond_order": 1.0, "relaxed_force_constant_N_per_m": 243, "ligand's_intrinsic_charge_e": -0.36, "ligand's_Bader_charge_e": -0.64, "electronic_energy_to_part_the_unrelaxed_fragments_kJ_per_mol": 537, "their_relaxation_afterwards_kJ_per_mol": {"the rest": -26, "the ligand": 0}}, "ceilings_on_the_rate": {"method": "A rough ceiling, as no path was searched: the equilibrium constant, times the rate at which the two products would rejoin if every collision of hard spheres 5 Å across did so, and at most kT/h. A barrier to rejoining, a change of spin or the need to line up makes the real rate lower, perhaps by powers of ten. It's the forward rate alone, in the high-pressure limit, so a small molecule at a reactor's pressure can be far slower, and a surface far faster. The rates aren't checked against measurements, and an error of 10 kJ/mol changes one 8-fold at 300 °C. The methods share their entropies, whose error can be tenfold too, and isn't in the spread.", "200 °C": {"log10_of_the_rate_per_s": {"ωB97M-V": -38.9, "PBE0-D3(BJ)": -38.2, "r²SCAN-D4": -38.8, "ωB97M(2)": -38.6, "CCSD(T)": -38.6}, "spread_across_methods_in_powers_of_ten": 0.7, "in_ωB97M-V": {"set_by": "the products' parting", "ΔH_kJ_per_mol": 512, "log10_of_the_prefactor_of_exp(−ΔH/RT)_per_s": 17.6}}, "300 °C": {"log10_of_the_rate_per_s": {"ωB97M-V": -29.1, "PBE0-D3(BJ)": -28.5, "r²SCAN-D4": -28.9, "ωB97M(2)": -28.8, "CCSD(T)": -28.8}, "spread_across_methods_in_powers_of_ten": 0.6, "in_ωB97M-V": {"set_by": "the products' parting", "ΔH_kJ_per_mol": 512, "log10_of_the_prefactor_of_exp(−ΔH/RT)_per_s": 17.6}}, "400 °C": {"log10_of_the_rate_per_s": {"ωB97M-V": -22.2, "PBE0-D3(BJ)": -21.7, "r²SCAN-D4": -22.0, "ωB97M(2)": -22.0, "CCSD(T)": -21.9}, "spread_across_methods_in_powers_of_ten": 0.5, "in_ωB97M-V": {"set_by": "the products' parting", "ΔH_kJ_per_mol": 512, "log10_of_the_prefactor_of_exp(−ΔH/RT)_per_s": 17.5}}}, "species": [{"species": "HfCl3(OEt)", "name": "trichloro(ethoxo)hafnium", "formula": "C2H5Cl3HfO", "spin": "singlet", "starts_relaxed": {"by the learned potential": 24, "by DFT, until clearly higher": 2}, "in_PBE0-D3(BJ)": {"bonds_to_the_centre": [{"ligand": "Cl", "count": 3, "distances_Å": {"Hf–Cl": 2.327}, "bond_order": 1.0, "relaxed_force_constant_N_per_m": 243, "ligand's_intrinsic_charge_e": -0.36}, {"ligand": "OEt", "count": 1, "distances_Å": {"Hf–O": 1.858}, "bond_order": 1.17, "relaxed_force_constant_N_per_m": 501, "ligand's_intrinsic_charge_e": -0.24}], "angles_degrees": {"Cl–Hf–Cl": [111], "Cl–Hf–O": [108]}, "centre's_charge_e": {"intrinsic": 1.32, "Bader": 2.49}, "dipole_moment_D": 3.49, "highest_filled_level_eV": -9.0, "orbital_gap_eV": 7.76, "zero_point_energy_kJ_per_mol": 193.7, "entropy_at_298_K_J_per_mol_K": 451, "strongest_harmonic_infrared_bands_[cm⁻¹,km/mol]": [[382, 154], [394, 41], [1205, 556], [3046, 46], [3139, 42]], "atoms_Å": "Hf 0.000 0.000 0.000; Cl 2.154 0.749 0.462; Cl -1.302 1.731 -0.849; Cl 0.057 -1.786 -1.491; C -2.723 -0.204 2.936; C -1.429 -0.962 2.769; O -0.772 -0.584 1.586; H -3.216 -0.508 3.861; H -2.540 0.871 2.981; H -3.399 -0.404 2.104; H -1.609 -2.039 2.726; H -0.752 -0.770 3.607"}}, {"species": "HfCl2(OEt)", "name": "dichloro(ethoxo)hafnium", "formula": "C2H5Cl2HfO", "spin": "doublet", "⟨S²⟩_in_ωB97M-V": 0.751, "starts_relaxed": {"by the learned potential": 32, "by DFT, until clearly higher": 2}, "in_PBE0-D3(BJ)": {"bonds_to_the_centre": [{"ligand": "Cl", "count": 2, "distances_Å": {"Hf–Cl": 2.335}, "bond_order": 0.97, "relaxed_force_constant_N_per_m": 229, "ligand's_intrinsic_charge_e": -0.39}, {"ligand": "OEt", "count": 1, "distances_Å": {"Hf–O": 1.867}, "bond_order": 1.16, "relaxed_force_constant_N_per_m": 477, "ligand's_intrinsic_charge_e": -0.27}], "angles_degrees": {"Cl–Hf–Cl": [125], "Cl–Hf–O": [118]}, "centre's_charge_e": {"intrinsic": 1.05, "Bader": 1.98}, "centre's_intrinsic_spin_population": 1.05, "dipole_moment_D": 3.37, "highest_filled_level_eV": -5.49, "orbital_gap_eV": 3.47, "zero_point_energy_kJ_per_mol": 189.4, "entropy_at_298_K_J_per_mol_K": 434, "strongest_harmonic_infrared_bands_[cm⁻¹,km/mol]": [[376, 58], [386, 54], [1207, 516], [3043, 49], [3137, 44]], "atoms_Å": "Hf 0.000 0.000 0.000; Cl -1.360 -1.889 0.182; Cl -0.788 2.195 -0.066; C 3.861 0.899 -0.726; C 3.239 -0.379 -0.216; O 1.846 -0.259 -0.108; H 3.649 1.729 -0.050; H 3.473 1.150 -1.714; H 4.944 0.785 -0.801; H 3.461 -1.213 -0.888; H 3.636 -0.636 0.771"}}, {"species": "Cl", "name": "chlorine atom", "formula": "Cl", "smiles": "[Cl]", "spin": "doublet", "⟨S²⟩_in_ωB97M-V": 0.752}], "run_times": ["search over shapes, conformers and spins, with the learned potential OrbMol-v2, 2 runs (11 to 12 atoms): 50 to 68 s each on 4 vCPUs (AMD EPYC).", "PBE0-D3(BJ) relaxations and vibrations, in the DFT code, 2 runs (11 to 12 atoms): 378 to 402 s each on 8 vCPUs (AMD EPYC).", "single points in four functionals, with PBE0's charges and bond orders, in the DFT code, 2 runs (11 to 12 atoms): 106 to 227 s each on 8 vCPUs (AMD EPYC).", "PBE0-D3(BJ) relaxations and vibrations, in the DFT code (1 atoms): 5 s on 4 vCPUs (Intel Xeon).", "single points in four functionals, with PBE0's charges and bond orders, in the DFT code (1 atoms): 7 s on 4 vCPUs (Intel Xeon).", "PBE0 single points without and with spin–orbit coupling, in the DFT code, 3 runs (2 to 12 atoms): 3 to 66 s each on 4 vCPUs (AMD EPYC).", "CCSD(T) in a triple-zeta basis, and MP2 in a quadruple-zeta one, in the DFT code, 2 runs (11 to 12 atoms): 273 to 668 s each on 16 vCPUs (AMD EPYC).", "CCSD(T) in a triple-zeta basis, and MP2 in a quadruple-zeta one, in the DFT code (1 atoms): 4 s on 4 vCPUs (AMD EPYC).", "PBE0-D3(BJ) single points of the two unrelaxed fragments, in the DFT code (11 atoms): 28 s on 4 vCPUs (AMD EPYC)."]}